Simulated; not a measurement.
{"formula": "CaPd4Sb2", "space_group": "P4_2/mnm", "property": "Bader charges", "method": {"name": "r²SCAN, with Bader's analysis of the density", "program": "our DFT code", "known_error": "In our tests on over 100 crystals, our DFT code's and VASP's mean charges of an element differed by 0.01 e in the median, and by about 0.3 e at most, in perchlorates, where our DFT code's match a calculation with all the electrons."}, "notes": ["A Bader charge is not an oxidation state: in a salt it's usually smaller, and in an alloy it also counts how the atoms share the space.", "Our own script averages the atoms' charges, and gives any maximum of the density on a bond between two like atoms of a non-metal or metalloid to those atoms.", "Electrons between the atoms, as in an electride, count as an atom's unless the density has a maximum there.", "The values leave out spin–orbit coupling."], "structure": {"cell": {"a": 8.085, "c": 4.183}, "sites": [["Ca", "2a", 0, 0, 0], ["Pd", "8i", 0.1556, 0.5871, 0], ["Sb", "4f", 0.2795, 0.2795, 0]], "relaxed_in": "r²SCAN", "starting_structure": "a calculated one from the Alexandria database"}, "values": {"mean_charges_e": {"Ca": 1.43, "Pd": -0.37, "Sb": 0.03}, "mean_basin_volumes_Å3": {"Ca": 14.2, "Pd": 18.9, "Sb": 23.4}}, "ground_state": {"method": "r²SCAN", "program": "our DFT code", "energy_above_hull_meV_per_atom": 27, "magnetic_order": "none"}, "run_times": {"this_property": ["Our DFT code, r²SCAN single point with Bader charges (14 atoms, 350 k-points): 47 s on 4 vCPUs (AMD EPYC)."]}}